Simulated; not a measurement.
{"formula": "Na2YNpSe4", "space_group": "P2/m", "property": "magnetic ground state among collinear orders", "method": {"name": "r²SCAN+rVV10", "program": "dft", "known_error": "On compounds of Ce, Yb and the actinides in our tests, it told rightly whether a magnet has a net moment or is an antiferromagnet in 29 of 41, and gave moments to 30 of 43 that have no magnetic order."}, "notes": ["The moments are spins alone, and a site's is that within a sphere whose radius is about 0.4 of its atom's shortest bond.", "The values with spin–orbit coupling rest on a further run, with no atom moved and the spins started along c. All the others leave it out. A small change in an actinide's spin doesn't show that the coupling matters little.", "A partly filled 5f shell has several states in r²SCAN, and a calculation can end in one that is up to 0.1 eV per atom above the lowest, with another gap and another ranking of the magnetic orders.", "The moments on neptunium are the spins alone, without the orbital moment, which opposes the spin and is usually as large or larger. The real moments on neptunium, and their order, may be quite different, or they may vanish.", "r²SCAN puts the filled 5f levels of neptunium too high and the empty ones too low, so the real gap may be much wider than r²SCAN's.", "With spin–orbit coupling a gap in r²SCAN+rVV10 is usually too narrow, so it needn't be nearer the real one than the gap without."], "caution": "Some of these results are doubtful; see the notes after them.", "values": {"magnetic_order": "antiferromagnetic", "kind_of_order_is_decided_in_this_method": false, "net_moment_μB_per_formula_unit": 0.0, "site_moments_μB": {"Np": [3.7, -3.7]}, "with_spin_orbit": {"sizes_of_spin_moments_μB": {"Np": 3.56}}, "without_it_on_the_same_k_points": {"sizes_of_spin_moments_μB": {"Np": 3.7}}, "list_of_orders": [{"order": "spins opposed in none of the Np–Np pairs at 4.18 Å, none at 7.24 Å and all at 7.26 Å", "energy_meV_per_magnetic_atom": -0.7}, {"order": "parallel spins", "energy_meV_per_magnetic_atom": 0}, {"order": "the ground state's order (spins opposed in none of the Np–Np pairs at 4.18 Å, all at 7.24 Å and all at 7.26 Å)", "energy_meV_per_magnetic_atom": 0.1}, {"order": "spins opposed in none of the Np–Np pairs at 4.18 Å, all at 7.24 Å and none at 7.26 Å", "energy_meV_per_magnetic_atom": 1.3}, {"order": "spins opposed in all of the Np–Np pairs at 4.18 Å, none at 7.24 Å and all at 7.26 Å", "energy_meV_per_magnetic_atom": 5.2}]}, "structure": {"cell": {"a": 7.244, "b": 4.177, "c": 7.26, "beta": 109.43}, "sites": [["Na", "1a", 0, 0, 0], ["Na", "1e", 0.5, 0.5, 0], ["Y", "1f", 0, 0.5, 0.5], ["Np", "1g", 0.5, 0, 0.5], ["Se", "2m", 0.2391, 0, 0.7345], ["Se", "2n", 0.248, 0.5, 0.2632]], "relaxed_in": "r²SCAN+rVV10", "starting_structure": "a calculated one from the Alexandria database"}, "ground_state": {"method": "r²SCAN+rVV10", "program": "dft", "energy_above_hull_meV_per_atom": 3}, "notes_on_the_results": {"notes": ["The lowest orders lie so close that the rougher and the final runs rank them differently, so the kind of order isn't decided.", "By their coarse meshes of k-points, the list's energies can be several meV off.", "Spins are parallel out to 4.18 Å, and opposed in all of the Np–Np pairs at 7.24 Å and in all at 7.26 Å. The spins form alternating (1 0 −1) layers, 5.9 Å apart.", "This is the lowest state found from nine collinear starts. The list's distances and energies, per Np, are from rougher runs with fewer k-points, on the structure relaxed from parallel spins. With the full k-points, and relaxed only where that promised a gain, this state lies 1.0 meV per Np below parallel spins. Relaxing this order promised next to no gain, so its structure is the one to which the parallel start relaxed. The order that is lowest in the list has no final run to set against this one, so the pattern of the opposed spins is in doubt. The list leaves out further states, from +4.7 up."]}}